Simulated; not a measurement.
{"formula": "Fe2WAl", "space_group": "Fm-3m", "property": "magnetic moments under pressure", "method": {"name": "r²SCAN, from cells of slightly less and more volume with the shape and atoms relaxed, at 0 K", "program": "dft", "known_error": "In our tests of r²SCAN on three strongly magnetic metals, the net moment's fall with pressure was within 12% of the measured one in two of them, but three times too small in YFe₂, and in 29 crystals whose d ln m/d ln V was 1 or more, another meta-GGA found no magnetic order in half, and typically differed by a factor of two in the rest."}, "notes": ["The values leave out spin–orbit coupling.", "The remaining notes are on the crystal's structure and ground state.", "r²SCAN puts the magnetic metals Cr, Fe and Co too low in energy beside many of their compounds, so one that has been made can seem unstable, most of all where that element is among its competing phases.", "r²SCAN can give a metal moments that are too large, or that the real one lacks, and can choose the wrong order."], "caution": "The crystal's structure or ground state is in some doubt; see the notes after the results.", "values": {"log_moment_slope_with_log_volume": 2.71, "hydrostatic_bulk_modulus_GPa": 184}, "structure": {"cell": {"a": 5.888}, "sites": [["Fe", "8c", 0.25, 0.25, 0.25], ["W", "4a", 0, 0, 0], ["Al", "4b", 0.5, 0.5, 0.5]], "relaxed_in": "r²SCAN", "starting_structure": "a calculated one from the Materials Project"}, "ground_state": {"method": "r²SCAN", "program": "dft", "energy_above_hull_meV_per_atom": 64, "magnetic_order": "antiferromagnetic"}, "notes_on_the_results": {"notes": ["With 2% less and more volume (steps of 0.02 in ln V), and the shape and atoms relaxed, in the same magnetic order, the pressure changes by +3.87 and −3.50 GPa, which is a bulk modulus of 184 GPa.", "The integral of the spin density's size, which is 1.06 μB per atom, changes by −5.45% when squeezed and by +5.41% when stretched, so d ln m/d ln V is 2.71.", "The remaining notes are on the crystal's structure and ground state.", "In its magnetic order, a distortion strains the crystal by up to 1.8%, which is averaged out in the structure that is given."]}, "run_times": {"this_property": ["r²SCAN relaxation in a fixed cell, 7 runs (8 atoms, 864 k-points, spin-polarised, 1 step): 7 to 21 s each on 16 vCPUs, summing to 1.7 min."]}}